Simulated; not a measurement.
{"formula": "BaCu2Au9", "space_group": "I4_1/amd", "property": "plasma frequency and Fermi velocity", "method": {"name": "r²SCAN", "program": "The DFT code and BoltzTraP2 26.3.1", "known_error": "In our tests on 28 metals, its plasma frequencies missed the measured ones by 13% in the median and were mostly too high, most of all in the magnets Fe and FeSn, at 1.7 and 2.6 times the measured."}, "notes": ["BoltzTraP2 interpolated the bands from 2376 irreducible k-points. The sums over the Fermi surface are at 300 K, without spin–orbit coupling. The plasma frequency is Drude's, unscreened. All electrons are taken to have one mean free path λ, which isn't calculated. Correlations that make electrons heavier are left out."], "structure": {"origin_choice": 2, "cell": {"a": 11.209, "c": 7.225}, "sites": [["Ba", "4a", 0, 0.75, 0.125], ["Cu", "8d", 0, 0, 0.5], ["Au", "4b", 0, 0.25, 0.375], ["Au", "32i", 0.121, 0.0465, 0.1892]], "relaxed_in": "r²SCAN", "starting_structure": "a calculated one from the Alexandria database"}, "values": {"plasma_frequency_eV": 4.32, "rms_fermi_velocity_1e5_m_per_s": 6.86, "resistivity_times_mean_free_path_1e-16_ohm_m2": 19.3, "lowest_plasma_frequency_eV": 4.04, "highest_plasma_frequency_eV": 4.82, "resistivity_times_mean_free_path_along_best_axis_1e-16_ohm_m2": 15.8, "resistivity_times_mean_free_path_along_worst_axis_1e-16_ohm_m2": 21.7}, "ground_state": {"method": "r²SCAN", "program": "dft", "energy_above_hull_meV_per_atom": 15, "magnetic_order": "none"}, "notes_on_the_results": {"notes": ["The plasma frequency is 4.04 eV in the ab plane and 4.82 along c, with a root mean square of 4.32. On their own k-mesh, these sums have 0.29 states per eV and atom at the Fermi level.", "The resistivity times λ is 21.7 × 10⁻¹⁶ Ω m² in the ab plane and 15.8 along c, with a harmonic mean of 19.3."]}, "run_times": {"this_property": ["r²SCAN single point with band energies, 17 runs (24 atoms, 96 k-points): from 39 s (bands at 29 k-points) to 4.7 min (bands at 396 k-points) on 16 vCPUs, summing to 48 min.", "BoltzTraP2, band interpolation and Boltzmann transport, 6 runs (24 atoms, 7 bands): from 3 s (29 irreducible k-points) to 49 s (2,376 irreducible k-points) on 4 vCPUs (AMD EPYC), summing to 73 s.", "Together these used 13 vCPU-hours."]}}